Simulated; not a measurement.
{"formula": "K3Au3As2", "space_group": "R-3m", "property": "lattice thermal conductivity", "of": {"temperature_K": 600}, "method": {"name": "the phonons' Boltzmann equation with three-phonon, four-phonon and isotope scattering, and wave-like tunnelling between branches, on forces from r²SCAN+rVV10", "program": "The DFT code, phono3py 4.13 and FourPhonon 1.3, with our own scripts for the force constants", "known_error": "In our tests near 300 K, some in PBEsol, crystals that were too anharmonic for this method or had imaginary modes came out at 0.3 to 4 times the measured value."}, "notes": ["The crystal is taken as perfectly ordered, and any mixing of its elements on one kind of site, as in a solid solution, would usually lower the conductivity, and greatly if their masses differ widely.", "Wavevectors q are in the reciprocal axes of the conventional cell.", "The values leave out spin–orbit coupling.", "The remaining notes are on the crystal's structure and ground state.", "With spin–orbit coupling a gap in r²SCAN+rVV10 is usually too narrow, so it needn't be nearer the real one than the gap without."], "caution": "Some of these results are doubtful; see the notes after them.", "structure": {"cell": {"a": 6.05, "c": 20.251}, "sites": [["K", "3a", 0, 0, 0], ["K", "6c", 0, 0, 0.4154], ["Au", "9d", 0.5, 0, 0.5], ["As", "6c", 0, 0, 0.2559]], "relaxed_in": "r²SCAN+rVV10", "starting_structure": "a calculated one, made by putting other elements into a structure from the Materials Project or the Crystallography Open Database and relaxing it with the learned potential PET-OMat"}, "values": {"conductivity_W_per_m_K": null}, "ground_state": {"method": "r²SCAN+rVV10", "program": "dft", "energy_above_hull_meV_per_atom": 0, "magnetic_order": "none"}, "notes_on_the_results": {"notes": ["The conductivity isn't settled, since in displacements as large as thermal motion's at 600 K the cubic forces are 36.4% of the harmonic ones, and we trust force constants of the lattice at rest only up to 30%. The fitted force constants give no imaginary phonon.", "Its phonons' widths are on average 14.8% of their frequencies, where we trust this perturbation theory only up to 8%. Without four-phonon scattering, whose calculated rates are unsure once they are so high, the mean width would be 7.4%. The solution itself came to 0.34 W/(m K), as a mean over directions. That and the figures below may be far off, and count as no values. In our tests, crystals that were too anharmonic mostly came out at 0.4 to 0.9 times their measured conductivities, but CuI at 4 times. The force constants were fitted to the forces in 108 randomly displaced supercells, with Born charges found by perturbation theory with r²SCAN.", "By direction, the solution came to 0.33 W/(m K) in the plane of a and b, and 0.35 along c.", "The heat capacity is 1.54 MJ/(m³ K). In displacements as large as classical thermal motion's, the cubic forces are 36% of the harmonic ones. The strongest bonds set that figure, which says little of a loosely held atom. Over all the modes, most of which carry little heat, the phonons' widths are on average 14.8% of their frequencies, and would be 7.4% without four-phonon scattering. Four-phonon collisions make 31% of the scattering of those that carry the heat.", "Half of the heat is carried by phonons below 21 cm⁻¹, and nine tenths below 80, in a spectrum that reaches 240 and whose widest gap runs from 191 to 217. Half is carried by free paths of over 5.8 nm, in modes that hold 0.80% of the heat capacity. Half is carried by phonons that are faster than 1.4 km/s, and half by those that live longer than 4.2 ps. These medians follow whichever modes still carry the heat, so more scattering can raise them.", "By frequency, in steps of 20 cm⁻¹ from zero, the shares of the heat are 43, 37, 6, 4, 0, 1 and 4%, with 5% above 140. By branch, counted from the lowest at each wavevector, the first 6 carry 26, 27, 28, 1, 2 and 1%, and the other 18 together 14%.", "These are the 8 modes with the largest shares of the heat on this mesh of 1,521 wavevectors, each with its number of equivalent wavevectors, its frequency, speed and lifetime, and their joint share: branch 3 at q = (1/13, 0, 0), ×6, 13 cm⁻¹, 2.7 km/s, 13 ps, 5.3%; branch 3 at q = (0, 0, 1/3), ×2, 16 cm⁻¹, 2.7 km/s, 25 ps, 4.5%; branch 3 at q = (1/13, 0, 1/3), ×6, 18 cm⁻¹, 2.4 km/s, 12 ps, 4.0%; branch 3 at q = (0, 1/13, 1/3), ×6, 20 cm⁻¹, 2.4 km/s, 11 ps, 3.5%; branch 2 at q = (1/13, 0, 0), ×6, 7 cm⁻¹, 1.7 km/s, 20 ps, 3.1%; branch 2 at q = (1/13, 0, 1/3), ×6, 13 cm⁻¹, 1.6 km/s, 13 ps, 1.9%; branch 2 at q = (0, 1/13, 1/3), ×6, 11 cm⁻¹, 1.6 km/s, 12 ps, 1.7%; branch 1 at q = (1/13, 1/13, 1/3), ×12, 13 cm⁻¹, 1.7 km/s, 7.0 ps, 1.7%. The modes nearest Γ also stand for the longer waves that the mesh misses, so their shares, and those of the lowest frequencies, depend on the mesh. The four-phonon rates are sampled at random, so the lifetime and share of a mode that is scattered mostly that way can be far off.", "It would be 37% higher without four-phonon scattering, the same with one isotope of each element, and the same by relaxation times. Tunnelling between modes gives 33% of it, or 0.11 W/(m K), which is left out of the shares of the heat above. Our own correction for the longest sound waves, which phono3py's mesh samples poorly, gives 8% of the conductivity. In grains of 100 nm, whose walls scatter every phonon, it is 0.31 W/(m K), or 91% as much. That includes 0.11 W/(m K) of tunnelling, which was calculated again with the walls' scattering added to the modes' widths. Of the heat in those grains, tunnelling aside, half is carried below 23 cm⁻¹ and nine tenths below 118, and the lowest three branches carry 79%. With tunnelling, the conductivity within such a grain is 0.31 W/(m K) along a, 0.31 along b and 0.31 along c. Tunnelling isn't calculated again for the mean values without four-phonon scattering and with one isotope of each element, but is held at 0.11 W/(m K).", "By the fitted force constants, the lowest optical mode at Γ is 43 cm⁻¹, with 96% of its kinetic energy on Au; and the lowest mode of the waves that double the cell, at q = (0, 0, 3/2), is 22 cm⁻¹, moving the atoms mostly perpendicular to c, with 77% of its kinetic energy on Au and 17% on As. Under 40 cm⁻¹ the fit can be off by tens of cm⁻¹, and can hide a weak instability. A mode can be low because its atoms are heavy, so these shares needn't show which atom is held most loosely.", "At 600 K its phonons are strongly damped. Heat then also shifts their frequencies, which is left out, and can change the value by a third or more.", "A separate calculation of its harmonic spectrum, by frozen waves, found no imaginary mode at its own wavevectors.", "The remaining notes are on the crystal's structure and ground state.", "At its size, the gap in r²SCAN+rVV10 is typically 20 to 40% too narrow, by our tests, and can be under half the real one."]}, "run_times": {"this_property": ["Drawing of randomly displaced supercells: 1 s on 4 vCPUs (AMD EPYC).", "r²SCAN+rVV10 single point, 92 runs: from 13 s (40 atoms, 6 k-points) to 37 s (40 atoms, 12 k-points) on 16 vCPUs (Intel Xeon), summing to 32 min.", "r²SCAN+rVV10 single point, 20 runs (24 atoms): from 19 s (9 k-points) to 46 s (12 k-points) on 4 vCPUs (Intel Xeon), summing to 11 min.", "r²SCAN DFPT permittivity and Born charges with their ground state (8 atoms, 100 k-points, 400-point k-mesh for the density and further k-points of its own for the field's response): 1.9 min on 16 vCPUs (Intel Xeon).", "phono3py and FourPhonon, phonon Boltzmann transport with three-phonon scattering and randomly sampled four-phonon processes, after a fit of force constants to given forces (8 atoms, 1,521 three-phonon q-points): 2.9 min on 16 vCPUs (AMD EPYC).", "Together these used 11 vCPU-hours."]}}